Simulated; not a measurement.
{"formula": "Y4OsBr4", "space_group": "C2/c", "property": "lattice thermal conductivity", "of": {"temperature_K": 600}, "method": {"name": "the phonons' Boltzmann equation with three-phonon, four-phonon and isotope scattering, and wave-like tunnelling between branches, on forces from r²SCAN+rVV10", "program": "The DFT code, phono3py 4.13 and FourPhonon 1.3, with our own scripts for the force constants", "known_error": "In our test of r²SCAN near 300 K on 7 crystals with such strongly damped phonons, it was typically a factor of 1.4 from the measured value, and mostly too low."}, "notes": ["The crystal is taken as perfectly ordered, and any mixing of its elements on one kind of site, as in a solid solution, would usually lower the conductivity, and greatly if their masses differ widely.", "The conductivity is a mean over directions, for the perfect lattice as it is at 0 K, whether or not that survives to this temperature.", "The force constants were fitted to the forces in 78 randomly displaced supercells, with Born charges found by perturbation theory with r²SCAN.", "The strongest bonds set the cubic forces' share, which says little of a loosely held atom.", "The carriers' medians are weighted by the heat that each mode carries, and that of the free path needn't be the product of the other two. These medians follow whichever modes still carry the heat, so more scattering can raise them.", "The carriers' speed along a direction is only its part that way, and the figures that name no direction are of the mean.", "Branches are counted from the lowest at each wavevector.", "The phonons' mesh has 350 wavevectors, and a listed mode's share of the heat is that of all its equivalent wavevectors together. The modes nearest Γ also stand for the longer waves that the mesh misses, so their shares, and those of the lowest frequencies, depend on the mesh.", "Tunnelling between branches is in the conductivity, and is left out of the shares of the heat and of the medians.", "An element's sites are numbered in the order in which the structure lists them.", "Wavevectors q are in the reciprocal axes of the conventional cell.", "The values leave out spin–orbit coupling.", "The remaining notes are on the crystal's structure and ground state.", "With spin–orbit coupling a gap in r²SCAN+rVV10 is usually too narrow, so it needn't be nearer the real one than the gap without."], "caution": "Some of these results are doubtful; see the notes after them.", "values": {"conductivity_W_per_m_K": 0.93, "conductivity_by_axis_W_per_m_K": {"a": 0.67, "b": 0.67, "c": 1.4}, "isotopically_pure_conductivity_W_per_m_K": 0.93, "conductivity_in_100_nm_grains_W_per_m_K": 0.79, "conductivity_by_axis_within_one_100_nm_grain_W_per_m_K": {"a": 0.57, "b": 0.57, "c": 1.2}, "frequency_below_which_heat_is_carried_in_100_nm_grains_cm-1": {"50%": 37, "90%": 111}, "percent_of_heat_by_the_lowest_three_branches_in_100_nm_grains": 68, "lattice_thermal_diffusivity_mm2_per_s": 0.64, "isochoric_heat_capacity_MJ_per_m3_K": 1.45, "heat_carriers": {"median_free_path_nm": 12, "median_speed_km_per_s": 1.9, "median_lifetime_ps": 5.8, "percent_of_heat_capacity_that_carries_half_the_heat": 0.91}, "heat_carriers_along_the_best_direction": {"median_speed_km_per_s": 1.6, "median_lifetime_ps": 4.4, "percent_of_heat_capacity_that_carries_half_the_heat": 0.9}, "heat_carriers_along_the_worst_direction": {"median_speed_km_per_s": 1.4, "median_lifetime_ps": 7.5, "percent_of_heat_capacity_that_carries_half_the_heat": 0.29}, "frequency_below_which_heat_is_carried_cm-1": {"50%": 33, "90%": 104}, "percent_of_heat_by_frequency_cm-1": {"0 to 20": 24, "20 to 40": 37, "40 to 60": 17, "60 to 80": 7, "80 to 100": 4, "100 to 120": 4, "120 to 140": 2, "over 140": 5}, "percent_of_heat_by_branch": {"1": 26, "2": 22, "3": 26, "4": 6, "5": 2, "6": 2, "7 to 54": 17}, "modes_that_carry_the_most_heat": [{"branch": 3, "at": "q = (0, 0, 1/7)", "equivalent_wavevectors": 2, "frequency_cm-1": 30, "speed_km_per_s": 3.9, "lifetime_ps": 20, "percent_of_heat": 4.6}, {"branch": 3, "at": "q = (0, 1/5, 1/7)", "equivalent_wavevectors": 4, "frequency_cm-1": 33, "speed_km_per_s": 3.7, "lifetime_ps": 9.7, "percent_of_heat": 2.9}, {"branch": 3, "at": "q = (1/5, 0, 0)", "equivalent_wavevectors": 2, "frequency_cm-1": 16, "speed_km_per_s": 3.0, "lifetime_ps": 26, "percent_of_heat": 2.4}, {"branch": 3, "at": "q = (0, 1/5, 0)", "equivalent_wavevectors": 2, "frequency_cm-1": 17, "speed_km_per_s": 3.1, "lifetime_ps": 24, "percent_of_heat": 2.3}, {"branch": 3, "at": "q = (1/5, 0, −1/7)", "equivalent_wavevectors": 2, "frequency_cm-1": 34, "speed_km_per_s": 3.8, "lifetime_ps": 10, "percent_of_heat": 1.7}, {"branch": 1, "at": "q = (0, 1/5, 1/7)", "equivalent_wavevectors": 4, "frequency_cm-1": 18, "speed_km_per_s": 2.0, "lifetime_ps": 17, "percent_of_heat": 1.6}, {"branch": 1, "at": "q = (1/5, 0, 0)", "equivalent_wavevectors": 2, "frequency_cm-1": 10, "speed_km_per_s": 2.0, "lifetime_ps": 40, "percent_of_heat": 1.5}, {"branch": 3, "at": "q = (1/5, 1/5, 0)", "equivalent_wavevectors": 4, "frequency_cm-1": 27, "speed_km_per_s": 3.3, "lifetime_ps": 7.5, "percent_of_heat": 1.5}], "heat_capacity_weighted_anharmonic_linewidth_percent_of_frequency": 4.1, "cubic_forces_at_classical_thermal_displacements_percent_of_harmonic": 21, "four_phonon_percent_of_heat_carrying_phonons_scattering": 9, "tunnelling_percent_of_conductivity": 22}, "structure": {"cell": {"a": 12.519, "b": 12.398, "c": 6.568, "beta": 90.88}, "sites": [["Y", "8f", 0.0764, 0.1763, 0.4899], ["Y", "8f", 0.1751, 0.0763, 0.0101], ["Os", "4e", 0, 0.9945, 0.25], ["Br", "8f", 0.1184, 0.3045, 0.0947], ["Br", "8f", 0.1933, 0.388, 0.5964]], "relaxed_in": "r²SCAN+rVV10", "starting_structure": "a calculated one from the Materials Project"}, "ground_state": {"method": "r²SCAN+rVV10", "program": "dft", "energy_above_hull_meV_per_atom": 0, "magnetic_order": "none"}, "notes_on_the_results": {"notes": ["The conductivity would be 8% higher without four-phonon scattering, and unchanged in the relaxation-time approximation.", "Our own correction for the longest sound waves, which phono3py's mesh samples poorly, gives 12% of the conductivity.", "The grains' walls are taken to scatter every phonon. The conductivity in grains includes 0.20 W/(m K) of tunnelling, which was calculated again with the walls' scattering added to the modes' widths. The values by axis within one grain include tunnelling.", "Tunnelling isn't calculated again for the mean values without four-phonon scattering and with one isotope of each element, but is held at 0.20 W/(m K).", "By the fitted force constants, the lowest optical mode at Γ is 52 cm⁻¹, with 58% of its kinetic energy on Br (31% on Br1 and 27% on Br2) and 41% on Y (22% on Y1 and 19% on Y2); and the lowest mode of the waves that double the cell, at q = (1/2, 1/2, 0), is 21 cm⁻¹, with 44% of its kinetic energy on Y (22% on Y1 and 22% on Y2), 31% on Br (16% on Br2 and 15% on Br1) and 25% on Os. Under 40 cm⁻¹ the fit can be off by tens of cm⁻¹, and can hide a weak instability. A mode can be low because its atoms are heavy, so these shares needn't show which atom is held most loosely.", "At 600 K its phonons are strongly damped. Heat then also shifts their frequencies, which is left out, and can change the value by a third or more.", "A separate calculation of its harmonic spectrum, by frozen waves, found no imaginary mode at its own wavevectors.", "The remaining notes are on the crystal's structure and ground state.", "At its size, the gap in r²SCAN+rVV10 is typically 20 to 40% too narrow, by our tests, and can be under half the real one."]}, "run_times": {"this_property": ["Drawing of randomly displaced supercells: 2 s on 4 vCPUs (AMD EPYC).", "r²SCAN+rVV10 single point, 82 runs: from 11 s (72 atoms, 4 k-points) to 1.8 min (90 atoms, 9 k-points) on 16 vCPUs, summing to 47 min.", "r²SCAN DFPT permittivity and Born charges with their ground state (18 atoms, 48 k-points, further k-points of its own for the field's response): 2.6 min on 16 vCPUs (Intel Xeon).", "phono3py and FourPhonon, phonon Boltzmann transport with three-phonon scattering and randomly sampled four-phonon processes, after a fit of force constants to given forces (18 atoms, 350 three-phonon q-points): 5.1 min on 16 vCPUs (AMD EPYC).", "Together these used 15 vCPU-hours."]}}